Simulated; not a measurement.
{"formula": "Bi14MoO24", "space_group": "P1", "property": "second-order optical susceptibility", "method": {"name": "r²SCAN perturbation theory to third order, for the electrons at low frequency with the ions held", "program": "The DFT code, with our own scripts for the figures over directions", "known_error": "In our tests on 17 crystals with gaps over 1.5 eV in r²SCAN, a main entry was typically 15% from the one measured with infrared light and at worst 3 times it, in NaNO₂, and small entries were far rougher."}, "notes": ["The response has local fields but no excitons, and keeps r²SCAN's own gap, which is about 3.2 eV on its k-mesh, though a mesh can miss the band edges.", "d is half of χ⁽²⁾, in Voigt's notation with x along a, y along b and z normal to both. Symmetry, and Kleinman's at low frequency, gives the entries that aren't listed, and all change sign in the inverted crystal.", "A powder's d is Kurtz and Perry's root mean square over orientations, which ignores phase matching. The largest d is a size, without its sign.", "Miller's ratio is the powder's d over the cube of the mean linear susceptibility.", "Where a cation has a lone pair, as Pb, Bi and Sn can, r²SCAN can greatly overstate the polar distortion, as it did in PbTiO₃ and Sn₂P₂S₆.", "The tests that give the known error had no compound of Bi.", "The values leave out spin–orbit coupling.", "The remaining notes are on the crystal's structure and ground state.", "With spin–orbit coupling a gap in r²SCAN is usually too narrow, so it needn't be nearer the real one than the gap without."], "caution": "The crystal's structure or ground state is in some doubt; see the notes after the results.", "structure": {"cell": {"a": 8.767, "b": 8.793, "c": 10.585, "alpha": 65.77, "beta": 65.8, "gamma": 89.85}, "sites": [["Bi", "1a", 0, 0, 0], ["Bi", "1a", 0.0249, 0.4947, 0.6617], ["Bi", "1a", 0.1157, 0.9342, 0.3539], ["Bi", "1a", 0.1979, 0.4081, 0.9973], ["Bi", "1a", 0.25, 0.8349, 0.6611], ["Bi", "1a", 0.3368, 0.339, 0.3229], ["Bi", "1a", 0.4061, 0.8055, 0.0034], ["Bi", "1a", 0.5345, 0.7504, 0.318], ["Bi", "1a", 0.5992, 0.2128, -0.0007], ["Bi", "1a", 0.6788, 0.7156, 0.6681], ["Bi", "1a", 0.745, 0.1459, 0.3212], ["Bi", "1a", 0.8145, 0.6225, 0.9784], ["Bi", "1a", 0.9042, 0.0591, 0.6675], ["Bi", "1a", 0.942, 0.5545, 0.3175], ["Mo", "1a", 0.4839, 0.3031, 0.6315], ["O", "1a", 0.0099, 0.8743, 0.8229], ["O", "1a", 0.0727, 0.5807, 0.816], ["O", "1a", 0.0896, 0.399, 0.4183], ["O", "1a", 0.1386, 0.7688, 0.1698], ["O", "1a", 0.1646, 0.0316, 0.5088], ["O", "1a", 0.226, 0.7328, 0.5081], ["O", "1a", 0.2713, 0.209, 0.6973], ["O", "1a", 0.2882, 0.2733, 0.1709], ["O", "1a", 0.3545, 0.6484, 0.9067], ["O", "1a", 0.4717, 0.9462, 0.1619], ["O", "1a", 0.4674, 0.6065, 0.1565], ["O", "1a", 0.4873, 0.4663, 0.6887], ["O", "1a", 0.581, 0.3951, 0.4268], ["O", "1a", 0.5886, 0.9032, 0.4164], ["O", "1a", 0.5984, 0.1497, 0.7002], ["O", "1a", 0.645, 0.2733, 0.1527], ["O", "1a", 0.711, 0.8171, 0.8247], ["O", "1a", 0.769, 0.516, 0.8177], ["O", "1a", 0.7994, 0.7841, 0.1472], ["O", "1a", 0.8468, 0.1549, 0.9057], ["O", "1a", 0.8663, 0.9766, 0.5079], ["O", "1a", 0.9229, 0.6742, 0.5084], ["O", "1a", 0.9603, 0.0917, 0.1755], ["O", "1a", 0.9832, 0.4619, 0.1449]], "relaxed_in": "r²SCAN", "starting_structure": "a calculated one from the Materials Project"}, "values": {"powder_d_pm_per_V": 1.23, "largest_d_with_pump_and_harmonic_polarised_alike_pm_per_V": 2.13, "light_polarised_for_that_d": "at θ = 9° from z and φ = 169° from x", "d_pm_per_V": {"d33": -2.01, "d32": 0.83, "d16": -0.74, "d12": 0.72, "d31": 0.69, "d22": 0.53, "d13": 0.52, "d11": -0.42, "d23": -0.1, "d14": -0.07}, "refractive_indices_for_light_polarised": {"at θ = 76° from z and φ = −97° from x": 2.268, "at θ = 87° from z and φ = 172° from x": 2.272, "at θ = 14° from z and φ = 69° from x": 2.291}, "miller_ratio_pm_per_V": 0.017}, "ground_state": {"method": "r²SCAN", "program": "dft", "energy_above_hull_meV_per_atom": 0, "magnetic_order": "none"}, "notes_on_the_results": {"notes": ["The remaining notes are on the crystal's structure and ground state.", "The ground state's band edges weren't searched for again with spin–orbit coupling, so its gap with that may be too wide.", "Without spin–orbit coupling, a wide gap in r²SCAN of an oxide of Bi is typically within about 10% of the measured edge of absorption."]}, "run_times": {"this_property": ["r²SCAN DFPT Raman tensors and χ⁽²⁾ with their ground state (39 atoms, 2×2×2 k-mesh, 3×3×3 k-mesh for the density and further k-points of its own for the field's response): 14 min on 16 vCPUs (Intel Xeon)."]}}